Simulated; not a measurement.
{"formula": "KSrBP2O8", "space_group": "Cc", "property": "spin–orbit splittings at the band edges", "method": {"name": "r²SCAN with spin–orbit coupling", "program": "dft", "known_error": "In our tests on 11 semiconductors with no atom heavier than tellurium, r²SCAN's split-off energies were typically 5% under the measured ones (in Carrier and Wei, arXiv:cond-mat/0403409), while its gaps are usually too narrow, and its spin splittings have had only one test against measurement (Sakano et al., arXiv:1205.3005)."}, "notes": ["The bands, and so the gap, were made self-consistent with spin–orbit coupling, with no atom moved.", "Coordinates of k are in the reciprocal axes of the conventional cell.", "The remaining notes are on the crystal's structure and ground state.", "The gap in r²SCAN is typically 20 to 30% too narrow, by our tests."], "structure": {"cell": {"a": 9.974, "b": 10.058, "c": 8.453, "beta": 123.05}, "sites": [["K", "4a", 0, 0.0822, 0], ["Sr", "4a", 0.0953, 0.3044, 0.4827], ["B", "4a", 0.4158, 0.1486, 0.223], ["P", "4a", 0.2445, 0.3465, 0.9714], ["P", "4a", 0.3459, 0.0706, 0.4883], ["O", "4a", 0.073, 0.2869, 0.8284], ["O", "4a", 0.1682, 0.0803, 0.4043], ["O", "4a", 0.2384, 0.4892, 0.0195], ["O", "4a", 0.3001, 0.2575, 0.1504], ["O", "4a", 0.344, 0.3228, 0.8887], ["O", "4a", 0.3814, 0.0583, 0.3291], ["O", "4a", 0.4386, 0.182, 0.6247], ["O", "4a", 0.4136, 0.071, 0.0755]], "relaxed_in": "r²SCAN", "starting_structure": "a calculated one from the Materials Project"}, "values": {"r²SCAN_gap_without_the_coupling_eV": 6.11, "r²SCAN_gap_with_the_coupling_eV": 6.11, "valence_top_at": "zone-boundary point k = (0, 1, 0)", "conduction_bottom_at": "Γ", "valence_spin_splitting_meV": 0, "valence_spin_splitting_coefficient_α_eV_Å": "under 0.05", "conduction_spin_splitting_meV": 0, "conduction_spin_splitting_coefficient_α_eV_Å": "under 0.05"}, "ground_state": {"method": "r²SCAN", "program": "dft", "energy_above_hull_meV_per_atom": 0, "magnetic_order": "none"}, "notes_on_the_results": {"notes": ["Without the coupling, neither edge is a threefold level that lies clear of the other bands, so no split-off energy is given.", "Spins at the valence edge: the band's two branches lie within 1 meV of each other. Near the zone-boundary point k = (0, 1, 0) they have no splitting that is linear in k, or one with a coefficient under 0.05 eV Å. The fit gives about 0.006, which is too small to be resolved here.", "Spins at the conduction edge: the band's two branches lie within 1 meV of each other. Near Γ they have no splitting that is linear in k, or one with a coefficient under 0.05 eV Å. The fit gives about 0.006, which is too small to be resolved here."]}, "run_times": {"this_property": ["r²SCAN+SOC single point with band energies (26 atoms, 32 k-points, with a search for the band edges over many further k-points): 81 s on 16 vCPUs (AMD EPYC)."]}}